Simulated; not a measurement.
{"fragment": "Co(CO)3(NO)", "formula": "CoC3NO4", "covered_by": "Co*, 24 in the cell, or 20.5 a nm²", "face": "CoSi(100)", "about": "Part of a network of reactions for the thermal atomic layer deposition of CoSi on itself. The slab was cut from the crystal at rev-vdW-DF2's lattice (a = 4.419 Å), and is 7.5 Å thick, with its lowest 50% of atoms held and Co and Si outermost. In rev-vdW-DF2 it had the lowest surface energy, by only 1 to 3%, of 29 endings of 6 low-index faces that aren't polar, each in its smallest cell, at chemical potentials midway between those of the film's equilibria with its two neighbouring solids. In rev-vdW-DF2's tests of this slab with Cl, CO and an adatom, a finer k-mesh than the energies' moved an energy of adsorption by up to 0.008 eV (0.5%), a wider cell (where the site was the same) by 0.005 eV (0.3%), and more held layers by 0.01 eV (0.7%), where the percentages are of those energies' mean size. The clean slab has no moment in rev-vdW-DF2, but r²SCAN+rVV10 has a magnetic state that is 20 meV an atom lower, which isn't used.", "method": "Plane-wave PAW DFT in our DFT code. rev-vdW-DF2 made the structures and vibrations, from starts that learned potentials proposed, and r²SCAN+rVV10, optB88-vdW and RPBE are single points on those structures. optB88-vdW is close kin to rev-vdW-DF2, so their agreement shows little. RPBE has no dispersion, so it binds large fragments too weakly, to the slab and to each other. A star marks what is adsorbed. Energies are electronic, with no zero-point energy unless they say so. PET-MAD ran with D3 dispersion. The slab is Co48Si48, with its lowest 48 atoms held, in a cell of 1.17 nm² by 27.5 Å, with a dipole correction. Its k-mesh is 2×2 shifted for structures and 3×3 for energies, which are extrapolated from a Gaussian smearing of 0.2 eV. Each energy had a search for lower electronic states. rev-vdW-DF2's also tested for a magnet, and the other methods have spin only where it found one. In a bond or a structure the slab's atoms are marked (s) and the layer's (l), and z is from the slab's highest atom under the layer alone. Atoms count as bonded within 1.22 times the sum of their covalent radii plus 0.1 Å, and hollows of different stacking aren't told apart. Wavenumbers are with the slab held still, so by the reduced mass the stretch of a bond to one of its atoms is too low, by up to about half where that atom is much the lighter. The layer is held still too, so the stretch of a heavy atom's bond to one of its light atoms can be several times too low. The layer serves as the surface. Its atoms stay near their places in the lowest arrangement found in which all touch the slab, and none of the slab's moves by over about 1.8 Å. Each energy is taken against that layer alone. Whatever the equation names is added to the whole layer. Whether such a layer would form, or last at a process's temperature, isn't tested here.", "the_layer_alone_in_rev-vdW-DF2": {"copies_by_their_bonds": {"Co to 1 Co and 1 Si": 12, "Co to 2 Co and 3 Si": 6, "Co to 3 Co and 2 Si": 6}, "contacts_of_bonding_length_between_copies": {"Co–Co": 72}}, "known_errors": ["Against 9 binding energies of H, O and small molecules on Ru, Rh and Ir, derived from measurements, the mean absolute error was 0.33 eV (29% of the mean size) in rev-vdW-DF2, 0.49 (43%) in r²SCAN+rVV10, 0.33 (29%) in optB88-vdW and 0.29 (25%) in RPBE. In rev-vdW-DF2, all of them were too strong. RPBE's error is mostly that of NH₃ and two alkanes, which it binds too weakly or not at all. In rev-vdW-DF2, 7 differences between them of over 0.2 eV (0.61 on average) were 25% off, and 100% had the right sign. So rev-vdW-DF2 missed our pass mark (0.2 eV and 25%, with differences under 50% off and 85% right in sign). Trends between faces are barely tested. No measured case had a halogen, a precursor or a large ligand, or was on Mo or a compound.", "In all 26 whole reactions that were checked against tabulated enthalpies (of metal halides, carbonyls and RuO₄), all four methods put the way from the gaseous precursor to the film too far uphill, by a mean 1.6 to 1.9 eV a molecule (47% to 57% of the mean size). Their spread doesn't show this error, and how it's shared among the steps is unknown.", "That check is of clean faces. Among spectators only two values were checked, water's binding among O on Ru and CO's barrier to burning among O on Rh (with 0.44 of a layer, against the measured 0.5), and the mean absolute error was 0.18 eV (20% of the mean size) in rev-vdW-DF2, 0.33 (37%) in r²SCAN+rVV10, 0.18 (21%) in optB88-vdW and 0.27 (30%) in RPBE. These are too few for a pass.", "A lower arrangement may exist. A fragment that is no step's reactant has seldom had such a start.", "Of 161 random states and tops on covered faces, a search twice as long from another seed found one lower by over 0.1 eV for 29 (18%), by 1.12 eV at most, and only a higher one for 25. It found one for 1 of the 2 that had none.", "In 14 random cases with no spin in the narrower cells, VASP's r²SCAN+rVV10 gave the saddles' heights over their two ends within 0.008 eV of this program's on average (1.0% of their mean size), and 0.04 eV at worst."], "search": "The learned potential PET-MAD relaxed 112 starts, and then 96 changes to the lowest. The starts brought the free molecule down onto the layer, and as that could bond its centre to the surface, 72 more were docked. Another learned potential relaxed the lowest again, with more starts. DFT relaxed 5 of the proposed structures.", "reaction": "Co(CO)3(NO)(g) → Co(CO)3(NO)*", "its_energy_eV": {"covered": {"rev-vdW-DF2": -3.75, "optB88-vdW": -3.62, "RPBE": -1.32, "signs": "agree"}}, "in_rev-vdW-DF2": {"bonded": "Co to 4 Co; C to 2 Co (×2); O to 1 Co; N to 3 Co; O to 2 Co", "bonds_to_the_slab_Å": {"Co1–Co(l)": [2.34, 2.5, 2.67, 2.77], "C2–Co(l)": [1.92, 2.09], "C6–Co(l)": [1.89, 2.0], "O7–Co(l)": [1.97], "N8–Co(l)": [1.82, 1.89, 2.27], "O9–Co(l)": [1.99, 2.02]}, "own_bonds_Å": {"Co1–C2": 1.97, "C2–O3": 1.19, "Co1–C4": 1.76, "C4–O5": 1.15, "Co1–C6": 1.92, "C6–O7": 1.25, "Co1–N8": 1.82, "N8–O9": 1.37}, "bader_charge_e": -1.77, "bader_charges_e": {"Co1": 0.6, "C2": 0.6, "O3": -1.06, "C4": 0.97, "O5": -1.09, "C6": 0.38, "O7": -1.08, "N8": -0.5, "O9": -0.6}, "work_function_eV": {"the_layer_alone": 5.01, "with_it": 5.58}, "moment_of_the_cell_μB": {"the_layer_alone": 41.32, "with_it": 37.6}, "wavenumbers_cm-1": "49 60 99 114 137 155 182 214 264 282 314 323 340 349 370 388 402 421 464 481 504 526 597 898 1385 1731 2032", "structure_Å": "Co1 0.00 0.00 3.55; C2 1.54 1.20 3.82; O3 2.20 1.51 4.76; C4 -0.31 -0.25 5.27; O5 -0.50 -0.42 6.39; C6 0.97 -1.62 3.17; O7 1.20 -2.66 3.82; N8 -1.56 0.70 2.91; O9 -2.22 1.84 3.27; Co(l) 1.95 -0.13 2.26; Co(l) 0.27 -1.57 1.42; Co(l) 1.04 2.22 2.27; Co(l) -0.62 0.80 1.27; Co(l) 0.99 -3.89 2.29; Co(l) -2.28 -0.77 2.11; Co(l) -3.00 1.62 1.42; Co(l) -1.44 3.25 2.11"}, "notes": ["So that value says nothing of the layer's effect, and isn't given."], "doubts": ["Some of these results are doubtful; see the notes after them."], "notes_on_the_results": {"doubts": ["Co(CO)3(NO)* has a moment, but r²SCAN+rVV10 would make the whole slab a magnet. So that method ran without spin, and its energy includes rev-vdW-DF2's change with spin, of -3.94 eV.", "In rev-vdW-DF2 1 of 5 starts of Co(CO)3(NO)* didn't stay as they were. The lowest of those became Co(CO)2(NO)* + CO*, 0.12 eV below the given state, which may be short-lived.", "On PET-MAD 49 of 112 starts of Co(CO)3(NO)* broke up, so it may split as it lands. Its state is only the lowest that stayed whole.", "The layer alone has a moment, but r²SCAN+rVV10 would make the whole slab a magnet. So that method ran without spin, and its energy includes rev-vdW-DF2's change with spin, of -4.89 eV."]}, "run_times": ["a search for a fragment's layers with the learned potential PET-MAD (124 atoms): 4,373 s on 16 vCPUs (AMD EPYC).", "anneals by molecular dynamics, and relaxations with a learned potential, and not DFT (120 atoms): 119 s on one shared H100.", "relaxations with a learned potential, and not DFT, 2 runs (120 to 129 atoms): 2 to 37 s each on one shared H100.", "rev-vdW-DF2 relaxation of a slab in our DFT code, 10 runs (120 to 129 atoms): 285 to 1,073 s each on 16 vCPUs (AMD EPYC, Intel Xeon).", "rev-vdW-DF2 single point on a slab in our DFT code, with a search for lower electronic states, 4 runs (120 to 129 atoms): 258 to 359 s each on 32 vCPUs (AMD EPYC, Intel Xeon).", "a search for a fragment's poses with the learned potential PET-MAD (129 atoms): 4,239 s on 16 vCPUs (Intel Xeon).", "r²SCAN+rVV10 single point on a slab in our DFT code, with a search for lower electronic states, 2 runs (120 to 129 atoms): 289 to 751 s each on 16 vCPUs (AMD EPYC).", "rev-vdW-DF2 single point on a slab in our DFT code, with a search for lower electronic states, 3 runs (120 to 129 atoms): 103 to 682 s each on 16 vCPUs (AMD EPYC, Intel Xeon).", "optB88-vdW single point on a slab in our DFT code, with a search for lower electronic states, 2 runs (120 to 129 atoms): 281 to 713 s each on 32 vCPUs (AMD EPYC).", "RPBE single point on a slab in our DFT code, with a search for lower electronic states, 2 runs (120 to 129 atoms): 314 to 963 s each on 32 vCPUs (AMD EPYC).", "rev-vdW-DF2 force constants of an adsorbate by finite differences in our DFT code, 2 runs (129 atoms): 2,107 to 2,196 s each on 16 vCPUs (AMD EPYC)."]}